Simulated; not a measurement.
{"formula": "As2S3", "space_group": "P-1", "property": "point defect", "of": {"defect": "V on As's site", "site": ["As", "2i", 0.0648, 0.1369, 0.3318]}, "method": {"name": "r²SCAN+rVV10 supercell at one k-point, searched from several starting structures in PBEsol, corrected for its size, and set against HSE06's band edges", "program": "VASP 6.6.1, with our DFT code for the band edges and the permittivity, and pydefect 0.10.1 for the correction", "known_error": "Twenty-nine levels of Ti to Cu, nearly all in tetrahedral semiconductors, were 0.2 eV from measured ones on average, but both in gaps of over 3.5 eV were 0.8 too high; formation energies were 0.5 eV off for Schottky and Frenkel pairs, nearly all in halides, and a like calculation of neutral oxygen vacancies was 0.8 eV off."}, "notes": ["Charges from +2 to −2 were calculated, in a supercell of 60 atoms whose images lie 10.5 Å apart. There, at one mean-value k-point, away from Γ, VASP relaxed 25 defect structures with PBEsol, and then, with r²SCAN+rVV10, the best at each charge that the defect held. A relaxation stops, often at its first step in the second functional, once it is predicted to gain under 4 meV more in the first or 8 meV in the second, and that gain is counted. One that runs out of steps may have up to 50 meV left. The size correction (after Kumagai and Oba) uses a static permittivity of 5.6 to 9.5 by axis. Of three sites it is on the one that is lowest at a charge of +2, by 0.25 and 0.47 eV in PBEsol. Its other charges were started only there, and on another site its levels may differ. Of the four sites that As has, only three were calculated.", "Only the nearest neighbours are listed, so longer bonds may be left out.", "The remaining notes are on the crystal's structure and ground state.", "A real form can lie above another if it is made at high pressure or temperature. DFT can also misrank two forms, as r²SCAN puts rutile above anatase, and hcp Co above bcc.", "The gap in r²SCAN+rVV10 is typically 20 to 30% too narrow, by our tests."], "caution": "Some of these results are doubtful; see the notes after them.", "structure": {"cell": {"a": 5.759, "b": 8.807, "c": 10.266, "alpha": 77.9, "beta": 76.19, "gamma": 89.85}, "sites": [["As", "2i", 0.0648, 0.1369, 0.3318], ["As", "2i", 0.1881, 0.8271, 0.1626], ["As", "2i", 0.3766, 0.6764, 0.8339], ["As", "2i", 0.3911, 0.3616, 0.6723], ["S", "2i", 0.0543, 0.2759, 0.6262], ["S", "2i", 0.0985, 0.0804, 0.1213], ["S", "2i", 0.2475, 0.4236, 0.881], ["S", "2i", 0.2427, 0.3802, 0.2523], ["S", "2i", 0.311, 0.7761, 0.6228], ["S", "2i", 0.4986, 0.1182, 0.7556]], "relaxed_in": "r²SCAN+rVV10", "starting_structure": "a measured one from the Crystallography Open Database"}, "values": {"stable_charges": null, "transition_levels": null, "formation_energy_with_fermi_level_at_valence_band_top_eV": null, "formation_energy_with_fermi_level_in_mid_gap_eV": null}, "ground_state": {"method": "r²SCAN+rVV10", "program": "our DFT code", "energy_above_hull_meV_per_atom": 6, "magnetic_order": "none"}, "notes_on_the_results": {"notes": ["The band edges are HSE06's, by our DFT code, 2.6 eV apart. Aligned by the mean electrostatic potential, HSE06's valence-band top lies 0.31 eV below r²SCAN+rVV10's, and its conduction-band bottom 0.30 eV above r²SCAN+rVV10's, whose gap is 2.03 eV with the supercell's settings. Unless it is said below, a deep level stays put while those edges move, so its depth changes by that edge's shift.", "The defect's levels aren't settled, since at a charge of −2 the whole cell rearranged. Started from the same rearrangement, the perfect supercell gains nothing that matters in PBEsol, so the rearrangement is the defect's own, and reaches too far for this cell.", "The study goes on without counting those runs of the defect, so none of the numbers below is settled. That leaves no calculated state at a charge of −2, though one there may be stable. It may lie far lower, so any formation energy below may be far too high, and any charge beyond those that were calculated is a guess. As the Fermi level rises through the gap, the defect's charge goes from +1 to 0, then −1. (+1/0) lies 0.56 eV above the valence-band top and 2.08 eV below the conduction-band bottom. (0/−1) lies 1.82 eV above the valence-band top and 0.82 eV below the conduction-band bottom.", "At a charge of +1, with one unpaired electron and 77% of the atoms' spin on one V, it has 4 S at 2.21 to 2.58 Å, where As had 3 S at 2.28 Å, and lies 0.8 Å off the site, and one S atom has moved 1.1 Å off its site. At a charge of 0, with two unpaired electrons and 89% of the atoms' spin on one V, it has 4 S at 2.29 to 2.66 Å, where As had 3 S at 2.28 Å, and lies 0.7 Å off the site, and one S atom has moved 1.0 Å off its site. At a charge of −1, with one unpaired electron and 72% of the atoms' spin on one V, it has 4 S at 2.27 to 2.31 Å, where As had 3 S at 2.28 Å, and lies 0.4 Å off the site, and one S atom has moved 1.2 Å towards the defect's site.", "Formation energy, not settled: 1.97 eV with the Fermi level in mid-gap (1.41 eV at the valence-band top and 1.15 eV at the conduction-band bottom), under the conditions of growth that favour the defect most, with chemical potentials, counted from the elements at 0 K, of −2.88 eV for V and −0.14 eV for As, in equilibrium with solid As₄S₄ from the Materials Project and solid V₅S₈ from the Materials Project.", "At a charge of −1 the defect can capture a hole from the valence-band top, which frees 1.82 eV. Its luminescence isn't settled, since its levels aren't, so these numbers are only for information. The atoms then move, by 12.8 amu^½ Å in mass-weighted distance, and give 0.70 eV to phonons, so the emission peaks at 1.11 eV. Of that relaxation, 0.06 eV is the correction for the cell's size, mostly for the ions' polarisation beyond it. The motion and its forces are only those within the cell. By the forces that set off that motion, the phonons' mean energy is 14 meV, and so the Huang–Rhys factor is 50. That makes the band 0.23 eV wide at half its height in the cold, and 0.45 eV at 300 K. The two states' parabolas cross 0.44 eV up, which is the classical barrier to capture without light. Any error in HSE06's gap passes into these energies.", "At a charge of +1 and −2 at least one starting structure didn't settle, or rearranged the whole cell, and is left out. Where V has a partly filled d or f shell, its levels are less sure, since r²SCAN misplaces such a shell.", "These further numbers aren't settled. A state at a charge of −2 isn't counted, since the whole cell rearranged. If it is counted, then by r²SCAN+rVV10's own states, at +2, +1, 0, −1 and −2, (−1/−2) lies 0.12 eV below the conduction-band bottom.", "The test by which the rearrangement is called the defect's own counts from a perfect supercell that had already rearranged with no defect. By PBEsol, that cell's atoms had moved by 0.23 Å in the root mean square, and it had fallen by 0.14 eV (2 meV per atom). So at the search's rough settings the crystal itself isn't stable, and the rearrangement may not be the defect's own.", "The remaining notes are on the crystal's structure and ground state.", "The crystal lies 6 meV per atom above another structure of this formula, a measured one (COD 9008211) in space group P2_1/c."]}, "run_times": {"this_property": ["Our DFT code, r²SCAN single point (20 atoms, 24 k-points): 14 s on 4 vCPUs (AMD EPYC).", "Our DFT code, r²SCAN single point (20 atoms, 84 k-points): 11 s on 16 vCPUs (AMD EPYC).", "Our DFT code, r²SCAN single point with band energies, 4 runs (20 atoms): from 8 s (24 k-points, bands at 30 k-points) to 17 s (24 k-points, bands at 85 k-points) on 16 vCPUs (AMD EPYC), summing to 44 s.", "Our DFT code, HSE06 single point with band energies (20 atoms, 24 k-points, bands at 3 k-points): 2.2 min on 32 vCPUs (AMD EPYC).", "Our DFT code, r²SCAN DFPT Γ-point phonons, permittivity and Born charges with their ground state (20 atoms, 36 k-points, further k-points of its own for the field's response): 1.7 min on 16 vCPUs (AMD EPYC).", "pydefect, finite-size charge corrections, 24 runs: 2 to 3 s each on 4 vCPUs, summing to 52 s.", "Its runs, timed or not, include those on the perfect crystal, and any on an element, but not those behind its hull of competing phases."]}}